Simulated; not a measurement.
{"formula": "Sr2Au3In4Ga", "space_group": "P-4m2", "property": "optical response and colour of a metal", "method": {"name": "r²SCAN", "program": "dft", "known_error": "In our tests on 21 metals, its reflectance near 633 nm missed the measured one by 4 percentage points in the median, but by 19 to 28 in copper, TiN and AuAl₂, and in an earlier test by 38 in VN."}, "notes": ["The spectrum is that of independent particles, without local fields or spin–orbit coupling. The free electrons' damping isn't calculated, but taken as 0.1 eV. The transitions between bands are smeared by 0.1 eV, and their lifetimes, which would smooth peaks and dips, are left out.", "A reflectance is a flat surface's at normal incidence, and the colour is that of its mirror reflection in daylight. They and ε are means over polarisations. The film is free-standing and has that mean ε, and the sunlight is AM1.5G. The sphere is far smaller than the wavelength, and a value for a range is a mean over photon energy. The dip is the lowest clear local minimum from 390 to 750 nm, and its place is only rough.", "r²SCAN puts the filled d bands of Au too high, so any transitions from them begin too low, in a true metal by some tenths of an eV.", "The lowest plasmon is taken as the first energy at which ε₁ rises through zero with an ε₂ under 2, or under 5 if that zero is sharp. The strongest peak of energy loss can lie far higher. Over 8 eV ε₁ often grazes zero, so the plasmon can be many eV wide, and another zero could have counted. Its energy hasn't been tested against measurement."], "values": {"unscreened_plasma_energy_of_free_electrons_eV": 5.23, "least_unscreened_plasma_energy_over_polarisations_eV": 4.08, "polarisation_of_plasmon_and_onset": "across c", "lowest_plasmon_eV": 10.79, "interband_onset_eV": null, "reflectance_percent": {"450 nm": 48, "550 nm": 66, "633 nm": 70, "650 nm": 70}, "permittivity_at_633_nm": {"ε1": -14, "ε2": 15}, "dip_in_reflectance": {"wavelength_nm": 440, "reflectance_percent": 47}, "interband_ε2": {"0.5 eV": 68, "0.75 eV": 31, "1 eV": 27, "1.25 eV": 27, "1.5 eV": 26, "2 eV": 14, "3 eV": 9.9, "5 eV": 4.9}, "plasmonic_quality_−ε1/ε2_at_633_nm": 0.92, "colour_CIELAB": {"L*": 85, "a*": 0, "b*": 14, "C*": 14}, "sunlight_absorbed_by_an_opaque_piece_percent": 33, "daylight_through_a_10_nm_film_percent": 34, "width_of_hyperbolic_range_eV": 0.0, "absorption_of_a_small_sphere_in_water_um2_per_um3": {"400 to 700 nm": 23, "700 to 1350 nm": 4.8}, "mean_interband_ε2_from_800_to_2500_nm": 32}, "structure": {"cell": {"a": 4.639, "c": 11.565}, "sites": [["Sr", "2g", 0, 0.5, 0.2452], ["Au", "1a", 0, 0, 0], ["Au", "2g", 0, 0.5, 0.6358], ["In", "1c", 0.5, 0.5, 0.5], ["In", "1d", 0, 0, 0.5], ["In", "2g", 0, 0.5, 0.8693], ["Ga", "1b", 0.5, 0.5, 0]], "relaxed_in": "r²SCAN", "starting_structure": "a calculated one from the Alexandria database"}, "ground_state": {"method": "r²SCAN", "program": "dft", "energy_above_hull_meV_per_atom": 29, "magnetic_order": "none"}, "notes_on_the_results": {"notes": ["The free electrons' plasma energy is 5.23 eV (5.7 across c and 4.1 along c). The plasmon is given for light polarised across c, where the crystal conducts best. With the transitions between bands, the lowest plasmon lies at 10.79 eV, where that polarisation's ε₁ rises through zero and ε₂, with the free electrons' part, is 0.89.", "Up to 8 eV, the mean ε₂ of the transitions between bands has a local peak of 9.9 at 3.1 eV. For light polarised across c, the ε₂ of the transitions between bands is already over 1 at 0.3 eV, the lowest energy that is looked at, so no onset is given. A clear window, in which it stays under 1 just above the plasmon, is looked for only where the plasmon lies under 5 eV.", "At 633 nm, by axis, ε is −17 + 16i across c and −8.2 + 13i along c. Depending on the polarisation, it reflects 74% across c and 62% along c, a contrast of 12 points.", "The absorption of a small sphere of it in water has no strong, clear peak between 0.5 and 5 eV, but rises to 104 μm² per μm³ by 5 eV. The sphere's plasmon needs ε₁ near −3.5 and a small ε₂.", "From 2.67 eV to 2.96 eV, ε₁ is negative for one polarisation and positive for another. But to count as hyperbolic it has to be larger in size than ε₂ in both, and no such range is 0.05 eV wide. Within that stretch it comes nearest at 2.80 eV, where ε is −3.7 + 8.2i across c and 0.79 + 10i along c."]}, "run_times": {"this_property": ["r²SCAN single point with independent-particle optics (10 atoms, 256 k-points, 128-point k-mesh for the optics, 154 bands, k·p interpolation between the k-points): 2.1 min on 4 vCPUs (AMD EPYC)."]}}